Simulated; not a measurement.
{"formula": "AlN", "crystal": "AlN", "space_group": "P6_3mc", "property": "how much a point defect lowers the lattice thermal conductivity", "of": {"defect": "Ca on Al's site", "site": "2b (0.3333, 0.6667, 0.0017)", "charge": -1, "unpaired_electrons": 0, "guest's_distance_from_that_site_in_r²SCAN_Å": 0.03, "masses_amu": {"Ca": 40.1, "Al": 27.0}, "1e20_per_cm3_as_percent_of_the_atoms": 0.1}, "series": ["Defects on Al's site in AlN, at a charge of −1, as scatterers of heat", "Ca on Al's site in AlN, at each charge, as a scatterer of heat", "Ca on Al's site in different crystals, at a charge of −1, as a scatterer of heat"], "method": {"programs": "VASP 6.6.1 for the forces, phono3py 4.13 for three-phonon scattering and the Boltzmann equation, FourPhonon 1.3 for four-phonon scattering, and our own scripts for the sum over the three lowest branches, isotope scattering (by Tamura's formula), relaxations, force constants and T-matrix", "steps": ["The defect's spin and starting structure were taken from a separate search of ours in VASP, among several structures. By that search's energies in r²SCAN, set against HSE06's band edges, this is its stable charge for Fermi levels from 1.43 to 5.6 eV above the valence-band top, in a gap of 5.6 eV.", "It was relaxed in r²SCAN in supercells of 72 and 192 sites, and from r²SCAN's structure in HSE06 and in PBEsol in 72, each at that method's own lattice constants, in a uniform background charge. Since one k-point can distort a defect in the small supercell, r²SCAN relaxed it there with 3 symmetric ones, and the force that one alone then leaves was taken out of the other two methods' relaxations. Its distances and stretching constants are given for the large supercell in r²SCAN, and for the small one in the other two.", "In each of those, force constants were calculated for the guest and its first neighbours, and for any far-moved or spin-bearing atoms and their neighbours, by moves of ±0.02 Å, with symmetry used for equivalent atoms. In r²SCAN's small supercell that was done for the nearest 18 atoms, out to about the second neighbours, and every method takes the outer ones' part from there. HSE06 and PBEsol take the change from the small supercell to the large one from r²SCAN. Further out, to about 9 Å, the change in the force constants comes from the defect's strain and the pure crystal's third-order constants.", "Each phonon's rate of scattering is the T-matrix's, which holds to all orders for one defect in an endless crystal (after Mingo and others, 2010). It's averaged over the defect's orientations, multiplied by the concentration, and added to the phonon's other rates. A rate that is given for a frequency is a weighted mean over the phonons within about 12% of it, each scaled to it as the fourth power (or within about 20% and as the square, for the pure crystal's). So near a sharp resonance it can be far from the rate at that very frequency. Mass and bonds interfere, so their separate parts don't add up to the whole. A resonance here is a frequency at which one scattering channel's phase shift rises through an odd multiple of π/2, where that channel scatters as strongly as it can. It may be sharp or very broad, and is counted only if the shift goes on by at least 0.1π before it falls back. The shifts are found with the crystal's spectrum smoothed over about 0.2% of its highest frequency, so a resonance that needs a sharper feature of that spectrum, such as a flat band's edge, isn't counted. In 200 tests on coarser grids of frequencies and wavevectors, 96% gave the same result within 3%. In the others the lowest resonance moved by up to 60%, or was found on only one grid.", "The pure crystal was relaxed in each method, at 0 K and with no thermal expansion. HSE06's was relaxed in r²SCAN with the hybrid's change in the forces and stress added, as found in a supercell of 72 atoms.", "Its harmonic force constants come from moving each atom by ±0.02 Å, in r²SCAN in a supercell of 192 atoms. HSE06's and PBEsol's are those, plus the method's own difference from r²SCAN in 72 atoms. Each supercell has one k-point, away from Γ, and a cutoff of 420 eV. The dipoles' long-range part has VASP's Born charges in PBEsol, and the electronic permittivity in r²SCAN from our DFT code. It's multiplied by 1.01 in HSE06 and 0.92 in PBEsol, as fitted to their distant force constants.", "Its third- and fourth-order constants were fitted to the forces in small, randomly shaken supercells, in r²SCAN and in PBEsol. HSE06 has no fit of its own. It takes r²SCAN's, with the third order multiplied by 0.99, the ratio of the two methods' cubic forces in one shaken supercell.", "The conductivity is the lattice's alone, with three-phonon, four-phonon and natural isotope scattering, and is a mean over directions unless one is named. Relaxation times were summed over a mesh of 10,625 wavevectors, except in the three lowest branches, which our own script summed over 6,000 distinct ones that crowd towards Γ. There the three- and four-phonon rates are interpolated, with the three-phonon ones near Γ calculated on meshes two and four times as fine. For longer waves than were calculated, both are taken to fall as the square of the frequency. What the full solution of the Boltzmann equation adds to the relaxation times' result was taken from a mesh of 2,025 wavevectors, and the tunnelling between branches was added."], "known_error": "This method missed our pass mark against measurements at 300 K. For 11 impurities that give few free carriers, r²SCAN's added thermal resistivity is typically off by a factor of 1.6, either way, where the mark was 1.5. The worst three are off by 2.5 to 3, and the conductivity itself typically by 22%. Of 21 pairs of their samples that differ clearly, 15 are in the right order. A twelfth impurity gave no result. It's much worse for dopants that give free carriers. For five in Si, 3C-SiC and GaN, the measured added resistivity is typically four times r²SCAN's, and can be far more, probably because the carriers' own scattering is left out. So these values aren't those of a crystal with that many free carriers. The change in the force constants is cut off beyond the nearest atoms, in every method alike. Against r²SCAN's own forces for a frozen sound wave, on ten dopants, that put the bonds' part of the scattering off by about 10% in the middle of the acoustic band, and by a typical factor of 1.5 (2.7 at worst) at the lowest frequencies tested, either way. Against published calculations of 12 defects, r²SCAN's added resistivity is within 40% for nine. For three shallow dopants it's about two to four times smaller than theirs, which we haven't explained."}, "results": {"r²SCAN": {"mean_conductivity_at_300_K_without_free_carriers_W_per_m_K": {"pure": 339, "1e17 per cm³": 338, "1e18 per cm³": 330, "1e19 per cm³": 279, "1e20 per cm³": 156, "1e21 per cm³": 54.8}, "defects_per_cm3_that_lower_it_by": {"a tenth": 4.5e+18, "half": 7.9e+19}, "with_1e20_defects_per_cm3": {"fall_at_300_K_percent": 54, "added_thermal_resistivity_at_300_K_m_K_per_kW": 3.5, "conductivity_at_300_K_with_part_of_the_scattering_W_per_m_K": {"the change of mass alone": 291, "the change of the bonds alone": 171}, "other_conductivities_W_per_m_K": {"across c, at 300 K": {"pure": 347, "with_defects": 158}, "along c, at 300 K": {"pure": 324, "with_defects": 152}, "at 200 K": {"pure": 724, "with_defects": 228}, "at 400 K": {"pure": 219, "with_defects": 121}, "at 600 K": {"pure": 129, "with_defects": 84.4}, "with boundaries that limit free paths to 20 nm, at 300 K": {"pure": 36.8, "with_defects": 29.1}, "with boundaries that limit free paths to 100 nm, at 300 K": {"pure": 103, "with_defects": 60.7}, "with boundaries that limit free paths to 1000 nm, at 300 K": {"pure": 227, "with_defects": 99.8}}, "below_which_half_of_the_heat_is_carried_by_relaxation_times_at_300_K": {"frequency_THz": {"pure": 5.4}, "free_path_nm": {"pure": 280}}, "mean_scattering_rates_of_phonons_at_300_K_per_ns": {"2 THz": {"by_the_defects": 0.8, "by_their_mass_alone": 0.028, "by_their_bonds_alone": 0.68, "in_the_pure_crystal": 3.2}, "3 THz": {"by_the_defects": 6.7, "by_their_mass_alone": 0.16, "by_their_bonds_alone": 4.6, "in_the_pure_crystal": 7.0}, "4 THz": {"by_the_defects": 70, "by_their_mass_alone": 0.58, "by_their_bonds_alone": 27, "in_the_pure_crystal": 13}, "6 THz": {"by_the_defects": 170, "by_their_mass_alone": 5.8, "by_their_bonds_alone": 200, "in_the_pure_crystal": 32}, "8 THz": {"by_the_defects": 93, "by_their_mass_alone": 23, "by_their_bonds_alone": 90, "in_the_pure_crystal": 63}, "12 THz": {"by_the_defects": 62, "by_their_mass_alone": 19, "by_their_bonds_alone": 40, "in_the_pure_crystal": 150}}}, "lowest_resonance": {"frequency_THz": 4.7}, "the_guest's_neighbours": [{"to": "3 N", "distance_Å": 2.19, "stretching_constant_eV_per_Å2": 8.7}, {"to": "1 N", "distance_Å": 2.25, "stretching_constant_eV_per_Å2": 6.8}], "Al's_neighbours_in_the_pure_crystal": [{"to": "3 N", "distance_Å": 1.89, "stretching_constant_eV_per_Å2": 9.0}, {"to": "1 N", "distance_Å": 1.9, "stretching_constant_eV_per_Å2": 8.2}], "principal_stiffnesses_against_moving_that_atom_alone_eV_per_Å2": {"Ca": [14.8, 18.0, 18.0], "Al in the pure crystal": [20.8, 23.0, 23.0]}}, "HSE06": {"mean_conductivity_at_300_K_without_free_carriers_W_per_m_K": {"pure": 334, "1e17 per cm³": 333, "1e18 per cm³": 325, "1e19 per cm³": 275, "1e20 per cm³": 155, "1e21 per cm³": 54.5}, "defects_per_cm3_that_lower_it_by": {"a tenth": 4.5e+18, "half": 8.1e+19}, "with_1e20_defects_per_cm3": {"fall_at_300_K_percent": 54, "added_thermal_resistivity_at_300_K_m_K_per_kW": 3.5, "conductivity_at_300_K_with_part_of_the_scattering_W_per_m_K": {"the change of mass alone": 288, "the change of the bonds alone": 170}, "other_conductivities_W_per_m_K": {"across c, at 300 K": {"pure": 342, "with_defects": 157}, "along c, at 300 K": {"pure": 320, "with_defects": 152}, "at 200 K": {"pure": 712, "with_defects": 226}, "at 400 K": {"pure": 216, "with_defects": 120}, "at 600 K": {"pure": 127, "with_defects": 83.8}, "with boundaries that limit free paths to 20 nm, at 300 K": {"pure": 36.8, "with_defects": 29.1}, "with boundaries that limit free paths to 100 nm, at 300 K": {"pure": 102, "with_defects": 60.5}, "with boundaries that limit free paths to 1000 nm, at 300 K": {"pure": 224, "with_defects": 99.4}}, "below_which_half_of_the_heat_is_carried_by_relaxation_times_at_300_K": {"frequency_THz": {"pure": 5.3}, "free_path_nm": {"pure": 280}}, "mean_scattering_rates_of_phonons_at_300_K_per_ns": {"2 THz": {"by_the_defects": 0.84, "by_their_mass_alone": 0.029, "by_their_bonds_alone": 0.72, "in_the_pure_crystal": 3.3}, "3 THz": {"by_the_defects": 7.1, "by_their_mass_alone": 0.16, "by_their_bonds_alone": 4.8, "in_the_pure_crystal": 7.1}, "4 THz": {"by_the_defects": 73, "by_their_mass_alone": 0.6, "by_their_bonds_alone": 29, "in_the_pure_crystal": 14}, "6 THz": {"by_the_defects": 170, "by_their_mass_alone": 6.0, "by_their_bonds_alone": 200, "in_the_pure_crystal": 32}, "8 THz": {"by_the_defects": 93, "by_their_mass_alone": 22, "by_their_bonds_alone": 89, "in_the_pure_crystal": 65}, "12 THz": {"by_the_defects": 61, "by_their_mass_alone": 19, "by_their_bonds_alone": 39, "in_the_pure_crystal": 150}}}, "lowest_resonance": {"frequency_THz": 4.7}, "the_guest's_neighbours": [{"to": "3 N", "distance_Å": 2.17, "stretching_constant_eV_per_Å2": 9.4}, {"to": "1 N", "distance_Å": 2.23, "stretching_constant_eV_per_Å2": 7.1}], "Al's_neighbours_in_the_pure_crystal": [{"to": "3 N", "distance_Å": 1.89, "stretching_constant_eV_per_Å2": 8.8}, {"to": "1 N", "distance_Å": 1.9, "stretching_constant_eV_per_Å2": 7.9}], "principal_stiffnesses_against_moving_that_atom_alone_eV_per_Å2": {"Ca": [14.7, 17.9, 17.9], "Al in the pure crystal": [20.6, 22.8, 22.8]}}, "PBEsol": {"mean_conductivity_at_300_K_without_free_carriers_W_per_m_K": {"pure": 308, "1e17 per cm³": 307, "1e18 per cm³": 300, "1e19 per cm³": 255, "1e20 per cm³": 144, "1e21 per cm³": 50.6}, "defects_per_cm3_that_lower_it_by": {"a tenth": 4.8e+18, "half": 8.3e+19}, "with_1e20_defects_per_cm3": {"fall_at_300_K_percent": 53, "added_thermal_resistivity_at_300_K_m_K_per_kW": 3.7, "conductivity_at_300_K_with_part_of_the_scattering_W_per_m_K": {"the change of mass alone": 266, "the change of the bonds alone": 158}, "other_conductivities_W_per_m_K": {"across c, at 300 K": {"pure": 314, "with_defects": 145}, "along c, at 300 K": {"pure": 297, "with_defects": 142}, "at 200 K": {"pure": 644, "with_defects": 206}, "at 400 K": {"pure": 201, "with_defects": 112}, "at 600 K": {"pure": 118, "with_defects": 78.4}, "with boundaries that limit free paths to 20 nm, at 300 K": {"pure": 35.5, "with_defects": 28.2}, "with boundaries that limit free paths to 100 nm, at 300 K": {"pure": 97.6, "with_defects": 58.5}, "with boundaries that limit free paths to 1000 nm, at 300 K": {"pure": 211, "with_defects": 95.4}}, "below_which_half_of_the_heat_is_carried_by_relaxation_times_at_300_K": {"frequency_THz": {"pure": 5.2}, "free_path_nm": {"pure": 260}}, "mean_scattering_rates_of_phonons_at_300_K_per_ns": {"2 THz": {"by_the_defects": 0.95, "by_their_mass_alone": 0.033, "by_their_bonds_alone": 0.8, "in_the_pure_crystal": 3.7}, "3 THz": {"by_the_defects": 8.7, "by_their_mass_alone": 0.19, "by_their_bonds_alone": 5.6, "in_the_pure_crystal": 7.8}, "4 THz": {"by_the_defects": 110, "by_their_mass_alone": 0.72, "by_their_bonds_alone": 39, "in_the_pure_crystal": 15}, "6 THz": {"by_the_defects": 130, "by_their_mass_alone": 8.3, "by_their_bonds_alone": 160, "in_the_pure_crystal": 36}, "8 THz": {"by_the_defects": 90, "by_their_mass_alone": 19, "by_their_bonds_alone": 81, "in_the_pure_crystal": 70}, "12 THz": {"by_the_defects": 53, "by_their_mass_alone": 17, "by_their_bonds_alone": 33, "in_the_pure_crystal": 180}}}, "lowest_resonance": {"frequency_THz": 4.5}, "the_guest's_neighbours": [{"to": "3 N", "distance_Å": 2.16, "stretching_constant_eV_per_Å2": 9.0}, {"to": "1 N", "distance_Å": 2.23, "stretching_constant_eV_per_Å2": 6.7}], "Al's_neighbours_in_the_pure_crystal": [{"to": "3 N", "distance_Å": 1.89, "stretching_constant_eV_per_Å2": 8.8}, {"to": "1 N", "distance_Å": 1.9, "stretching_constant_eV_per_Å2": 7.9}], "principal_stiffnesses_against_moving_that_atom_alone_eV_per_Å2": {"Ca": [14.1, 17.1, 17.1], "Al in the pure crystal": [19.6, 21.8, 21.8]}}}, "agreement": "At 300 K, 1e20 of these defects per cm³ lower the mean conductivity by 54% in r²SCAN, 54% in HSE06 and 53% in PBEsol. So the methods agree closely on the added resistivity, whose largest value is 1.07 times the smallest. Beside that of the Al that it replaces, the guest's mean stiffness is 24% lower in r²SCAN, 24% lower in HSE06 and 24% lower in PBEsol. In every method the change of the bonds alone scatters more than that of mass. The lowest resonance is at 4.7 THz in r²SCAN, 4.7 THz in HSE06 and 4.5 THz in PBEsol.", "structure": {"host": {"cell_in_Å": {"r²SCAN": {"a": 3.105, "c": 4.976}, "HSE06": {"a": 3.104, "c": 4.975}, "PBEsol": {"a": 3.113, "c": 4.982}}, "sites_in_r²SCAN": [["Al", "2b", 0.3333, 0.6667, 0.0017], ["N", "2b", 0.3333, 0.6667, 0.3833]], "starting_structure": "a measured one from the Crystallography Open Database"}, "the_guest's_place_in_r²SCAN_as_fractions_of_the_cell": [0.333, 0.666, 0.996], "nearby_atoms_in_r²SCAN_in_Å_from_the_guest_with_x_along_a_and_y_in_the_plane_of_a_and_b": [["Ca", 0.0, 0.0, 0.0], ["N", 1.81, -1.04, -0.66], ["N", 0.0, 2.09, -0.66], ["N", -1.81, -1.04, -0.66], ["N", 0.0, 0.0, 2.25], ["N", 0.0, 0.0, -3.0], ["Al", 1.6, -0.92, -2.48], ["Al", 0.0, 1.85, -2.48], ["Al", -1.6, -0.92, -2.48], ["Al", 1.57, -0.9, 2.58], ["Al", -1.55, 2.74, 0.02], ["Al", 0.0, 1.81, 2.58], ["Al", 1.6, -2.72, 0.02], ["Al", 3.15, -0.02, 0.02], ["Al", 1.56, 2.74, 0.02], ["Al", -3.15, -0.02, 0.02], ["Al", -1.57, -0.9, 2.58], ["Al", -1.59, -2.72, 0.02]]}, "notes": {"on all the methods": ["These values are for this defect alone, spread at random, with no clusters or precipitates. The higher concentrations may be far more than the crystal can dissolve.", "A charged defect comes with free carriers or with other defects that balance its charge, and their own scattering is left out, as is any heat that carriers conduct. For a shallow dopant, the free carriers can scatter more than the dopant does.", "The charge's pull on the ions is included only within the supercell. In 16 tests in r²SCAN, carrying it on to 11 Å by Coulomb's law typically raised the added resistivity by about 10% (from −4 to +21%), so it's probably a little low here, unless other charges screen that pull. The rates at the lowest frequencies typically rose by half, and at most nearly threefold, while some others fell. In 56 more tests it moved the lowest resonance by over 10% in about a tenth, and at most by a factor of two.", "Spin–orbit coupling is left out.", "In r²SCAN, the added resistivity at 1e20 per cm³ changes by 1.9% without the finest mesh of wavevectors, by relaxation times, and by 2.7% if the second neighbours' own force constants come from the strain alone.", "The pure crystal's own force constants and scattering rates were calculated once beforehand, in 203 core-hours, which the runs below leave out.", "VASP prints its BRMIX warning once in a charged cell's first, rough run, since that starts from neutral atoms' density. That one is harmless."]}, "run_times": ["r²SCAN relaxation in VASP, 2 runs (72 to 192 atoms): 735 to 939 s each on 32 vCPUs (AMD EPYC).", "r²SCAN relaxation in VASP (72 atoms): 51 s on 16 vCPUs (Intel Xeon).", "r²SCAN force constants in VASP (72 atoms): 1,381 s on 16 vCPUs (AMD EPYC).", "the change in the force constants, and the supercell's stability, 4 runs: 2 s each on 4 vCPUs (AMD EPYC).", "r²SCAN force constants in VASP, 2 runs (192 atoms): 1,168 to 2,559 s each on 32 vCPUs (AMD EPYC).", "the T-matrix, and the Boltzmann equation in phono3py, 3 runs: 180 to 264 s each on 16 vCPUs (AMD EPYC, Intel Xeon).", "the scattering's phase shifts, for any resonances, 3 runs: 78 to 79 s each on 16 vCPUs (AMD EPYC).", "HSE06 relaxation in VASP (72 atoms): 483 s on 16 vCPUs (AMD EPYC).", "HSE06 force constants in VASP (72 atoms): 1,387 s on 16 vCPUs (Intel Xeon).", "PBEsol relaxation in VASP (72 atoms): 83 s on 16 vCPUs (AMD EPYC).", "PBEsol force constants in VASP (72 atoms): 304 s on 16 vCPUs (AMD EPYC)."]}